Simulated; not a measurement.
{"step": "CNH2* → CNH* + H*", "face": "tetragonal MoSi₂(112)", "about": "Part of a network of reactions for the thermal atomic layer deposition of MoSi2 on itself. The slab was cut from the crystal at rev-vdW-DF2's lattice (a = 3.215, c = 7.867 Å), and is 8.3 Å thick, with its lowest 57% of atoms held and Si outermost. In rev-vdW-DF2 it had the lowest surface energy of 19 endings of 9 low-index faces that aren't polar, each in its smallest cell, at chemical potentials midway between those of the film's equilibria with its two neighbouring solids. In rev-vdW-DF2's tests of this slab with Cl, CO and an adatom, a finer k-mesh than the energies' moved an energy of adsorption by up to 0.02 eV (1.8%), a wider cell (where the site was the same) by 0.03 eV (2.3%), and more held layers by 0.09 eV (7.4%), where the percentages are of those energies' mean size. Its outer atoms shift off their symmetric places, in patterns that lie within 0.02 eV a cell of one another. The film is taken to be this form of the crystal, though it may grow in another, or be amorphous.", "method": "Plane-wave PAW DFT in our DFT code. rev-vdW-DF2 made the structures and vibrations, from starts that learned potentials proposed, and r²SCAN+rVV10, optB88-vdW and RPBE are single points on those structures. optB88-vdW is close kin to rev-vdW-DF2, so their agreement shows little, and RPBE has no dispersion, so it binds large fragments too weakly. A star marks what is adsorbed. Each fragment is alone in its cell on a clean face, where a film that grows is crowded and rough. Energies are electronic, with no zero-point energy unless they say so. The slab is Mo24Si60, with its lowest 48 atoms held, in a cell of 1.24 nm² by 25 Å, with a dipole correction. Its k-mesh is 2×2 shifted for structures and 3×3 for energies, which are extrapolated from a Gaussian smearing of 0.2 eV. Each energy had a search for lower electronic states. rev-vdW-DF2's also tested for a magnet, and the other methods have spin only where it found one. Wavenumbers are with the slab held still, so by the reduced mass the stretch of a bond to one of its atoms is too low, by up to about half where that atom is much the lighter. Reactants and products are each at their lowest found, and apart, from runs that aren't among those timed here. Atoms count as bonded within 1.22 times the sum of their covalent radii plus 0.1 Å, and hollows of different stacking aren't told apart.", "search": "The learned potential PET-MAD began 18 scans and 40 guesses with the bonds half made, and refined the lowest, which it also tried at 24 other places. Another learned potential climbed from 32 copies of the lowest tops. DFT tried 4 of the lowest paths, and a lower one may exist. Moves between sites and conformers are taken to be faster than the step. One calculator jumped between all these structures, which is the likely cause of any warning on its trajectory's energy.", "known_errors": ["Against 15 barriers of small molecules on Ru, Rh, Ir and NiAl, derived from measurements (three are those of functionals that match molecular beams, one of them RPBE), the mean absolute error was 0.41 eV (46% of the mean size) in rev-vdW-DF2, 0.50 (55%) in r²SCAN+rVV10, 0.35 (39%) in optB88-vdW and 0.16 (18%) in RPBE. On average rev-vdW-DF2 put the 7 from the gas 0.56 eV (77%) too low, the 5 splittings on the surface 0.29 eV (31%) too low and the 3 recombinations 0.28 eV (22%) too high. In rev-vdW-DF2, 29 differences between them of over 0.2 eV (0.87 on average) were 58% off, and 86% had the right sign. So rev-vdW-DF2 missed our pass mark (0.2 eV and 25%, with differences under 50% off and 85% right in sign). RPBE met it. Trends between faces are barely tested. No measured case had a halogen, a precursor or a large ligand, or was on Mo or a silicide.", "A random 162 steps were searched again on PET-MAD alone, about three times as hard and from another seed. In rev-vdW-DF2 its top was over 0.1 eV lower (about 14% of a typical barrier) in 24, and that much higher in 11. Only 10 of the lower ones were converged saddles that lead to the products, and those were at most 0.5 eV lower.", "As a test of the program alone, VASP made r²SCAN+rVV10 single points on the same structures for 1099 steps of smaller fragments without spin. Its barriers differed from our DFT code's by a mean 0.004 eV (0.6% of their mean size), and by at most 0.03."], "outcome": "The top is a saddle that was converged on DFT's forces, with a negative curvature along its mode. DFT relaxations from its two sides gave the structures before and after it. Those could stop at 0.05 eV/Å, so either may be a shelf and no true minimum.", "top_above_the_reactants_eV": {"rev-vdW-DF2": 1.22, "r²SCAN+rVV10": 1.33, "optB88-vdW": 1.23, "RPBE": 1.22, "range": "0.11 eV, 9% of their mean size (0.11 eV without RPBE)"}, "reaction_energy_eV": {"rev-vdW-DF2": -0.15, "r²SCAN+rVV10": -0.21, "optB88-vdW": -0.17, "RPBE": 0.02, "range": "0.23 eV, 167% of their mean size (0.06 eV without RPBE)", "signs": "too near zero to tell"}, "rates": {"about": "By transition-state theory, at kT/h over the highest in free energy of the top and the two sides, with no tunnelling, diffusion or count of equivalent paths. Where two fragments meet, a constant is per site, and is to be multiplied by both coverages. The adsorbate's atoms vibrate harmonically on a rigid slab, with imaginary modes and those under 50 cm⁻¹ raised to that, which understates the entropy of what is loosely bound.", "°C": [200, 300, 400], "forward": {"rev-vdW-DF2_zero_point_change_to_the_top_eV": -0.19, "rev-vdW-DF2_prefactor_over_the_top_at_300_°C_per_s": "6.5e+12", "log10_rate_constant_per_s": {"rev-vdW-DF2": [1.8, 3.8, 5.2], "r²SCAN+rVV10": [0.6, 2.8, 4.3], "optB88-vdW": [1.7, 3.7, 5.1], "RPBE": [1.9, 3.8, 5.2], "range": [1.3, 1.0, 0.9], "range_without_RPBE": [1.2, 1.0, 0.9]}}, "backward": {"rev-vdW-DF2_zero_point_change_to_the_top_eV": -0.09, "rev-vdW-DF2_prefactor_over_the_top_at_300_°C_per_s": "3.7e+13", "log10_rate_constant_per_s": {"rev-vdW-DF2": [-0.2, 2.3, 4.1], "r²SCAN+rVV10": [-2.0, 0.8, 2.7], "optB88-vdW": [-0.6, 2.0, 3.8], "RPBE": [1.7, 3.8, 5.3], "range": [3.7, 3.0, 2.6], "range_without_RPBE": [1.8, 1.5, 1.4]}}}, "in_rev-vdW-DF2": {"apart": {"CNH2*": "C to 1 Mo and 2 Si", "CNH*": "C to 1 Mo and 2 Si; N to 1 Mo and 1 Si", "H*": "H to 1 Si"}, "along_the_path": {"before": {"eV_against_the_top_on_the_structures_mesh": -0.82, "parting_N2–H3_Å": 1.02, "bonded": "C to 1 Mo and 1 Si"}, "top": {"eV_against_the_top_on_the_structures_mesh": 0.0, "parting_N2–H3_Å": 1.47, "bonded": "C to 1 Mo and 1 Si; H to 1 Si"}, "after": {"eV_against_the_top_on_the_structures_mesh": -0.58, "parting_N2–H3_Å": 2.75, "bonded": "C to 1 Mo and 1 Si; H to 1 Si"}}, "at_the_top": {"bonds_to_the_slab_Å": {"C1–Si(s)": [1.85], "C1–Mo(s)": [2.19], "H3–Si(s)": [1.74]}, "own_bonds_Å": {"C1–N2": 1.27, "N2–H4": 1.03}, "bader_charge_e": -1.0, "bader_charges_e": {"C1": -0.25, "N2": -1.14, "H3": -0.0, "H4": 0.39}, "work_function_eV": {"clean": 4.58, "with_it": 4.3}, "d_band_centre_of_the_bonded_atoms_when_clean_eV": -0.28, "largest_move_of_a_slab_atom_Å": 0.26, "wavenumbers_cm-1": "1303i 91 331 361 386 515 576 795 1066 1252 1566 3344", "structure_Å": "C1 0.00 0.00 0.94; N2 0.42 0.54 2.01; H3 1.49 1.49 1.69; H4 0.20 0.16 2.93; Mo(s) 0.43 0.56 -1.14; Si(s) -0.96 -1.32 0.07; Si(s) 2.28 2.07 0.25"}}, "run_times": ["a search for a fragment's poses with the learned potential PET-MAD (88 atoms): 194 s on 16 vCPUs (AMD EPYC).", "a search for a step's saddles with the learned potential PET-MAD (88 atoms): 473 s on 16 vCPUs (AMD EPYC).", "rev-vdW-DF2 search for a saddle and its ends in our DFT code, with the learned potential PET-MAD choosing the steps, 2 runs (88 atoms): 393 to 1,253 s each on 16 vCPUs (AMD EPYC).", "rev-vdW-DF2 relaxation of a slab in our DFT code (84 atoms): 23 s on 16 vCPUs (AMD EPYC).", "rev-vdW-DF2 single point on a slab in our DFT code, with a search for lower electronic states, 3 runs (84 to 88 atoms): 16 to 219 s each on 16 vCPUs (AMD EPYC).", "r²SCAN+rVV10 single point on a slab in our DFT code, with a search for lower electronic states, 2 runs (84 to 88 atoms): 92 to 138 s each on 16 vCPUs (AMD EPYC).", "optB88-vdW single point on a slab in our DFT code, with a search for lower electronic states, 2 runs (84 to 88 atoms): 29 to 59 s each on 16 vCPUs (AMD EPYC).", "RPBE single point on a slab in our DFT code, with a search for lower electronic states, 2 runs (84 to 88 atoms): 39 to 41 s each on 16 vCPUs (AMD EPYC).", "searches for saddles and their ends with a learned potential, and not DFT (88 atoms): 20 s on one shared H100.", "rev-vdW-DF2 force constants of an adsorbate by finite differences in our DFT code (88 atoms): 331 s on 16 vCPUs (AMD EPYC)."]}